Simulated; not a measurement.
{"formula": "Ag2Cr3TaS8", "space_group": "P2/m", "property": "Bader charges", "method": {"name": "r²SCAN, with Bader's analysis of the density", "program": "our DFT code", "known_error": "In our tests on over 100 crystals, our DFT code's and VASP's mean charges of an element differed by 0.01 e in the median, and by about 0.3 e at most, in perchlorates, where our DFT code's match a calculation with all the electrons."}, "notes": ["Sites are numbered by element in the order of the structure's list, and are given only where an element's atoms differ by 0.05 e or more.", "A Bader charge is not an oxidation state: in a salt it's usually smaller, and in an alloy it also counts how the atoms share the space.", "Our own script averages the atoms' charges, and gives any maximum of the density on a bond between two like atoms of a non-metal or metalloid to those atoms.", "The values leave out spin–orbit coupling.", "The remaining notes are on the crystal's structure and ground state.", "r²SCAN can choose the wrong magnetic order, or give one to a crystal that really has none."], "caution": "The crystal's structure or ground state is in some doubt; see the notes after the results.", "structure": {"cell": {"a": 6.023, "b": 6.927, "c": 6.454, "beta": 90.78}, "sites": [["Ag", "2i", 0, 0.2242, 0], ["Cr", "1g", 0.5, 0, 0.5], ["Cr", "2k", 0, 0.2535, 0.5], ["Ta", "1h", 0.5, 0.5, 0.5], ["S", "2m", 0.1702, 0, 0.7003], ["S", "2n", 0.1708, 0.5, 0.7207], ["S", "4o", 0.3295, 0.2473, 0.2868]], "relaxed_in": "r²SCAN", "starting_structure": "a calculated one from the Materials Project"}, "values": {"mean_charges_e": {"Ag": 0.55, "Cr": 1.39, "Ta": 2.24, "S": -0.94}, "charges_of_unlike_sites_e": {"S1": -0.9, "S2": -0.98, "S3": -0.94}, "mean_basin_volumes_Å3": {"Ag": 18.5, "Cr": 9.5, "Ta": 11.8, "S": 23.9}}, "ground_state": {"method": "r²SCAN", "program": "our DFT code", "energy_above_hull_meV_per_atom": 17, "magnetic_order": "antiferromagnetic"}, "notes_on_the_results": {"notes": ["The remaining notes are on the crystal's structure and ground state.", "The crystal lies 17 meV per atom above another structure of this formula, one from the Materials Project in space group Pmna.", "Without a U, the gap in r²SCAN of a compound with moments on an open d shell can be several times too narrow."]}, "run_times": {"this_property": ["Our DFT code, r²SCAN single point with Bader charges (28 atoms, 72 k-points, spin-polarised): 69 s on 16 vCPUs (Intel Xeon)."]}}